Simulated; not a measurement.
{"material": "amorphous Ta₅₁Ti₄₉ oxide", "family": "optical oxide films and glasses", "design": {"base": "Ta", "second": "Ti", "second_percent": 49, "third": null, "third_percent": 0, "fourth": null, "fourth_percent": 0}, "nominal_atomic_percent": {"O": 69.28, "Ta": 15.67, "Ti": 15.05}, "method": "One cell of this glass, which learned potentials quenched from the melt and DFT then relaxed. One cell's values scatter about the glass's. Springs kept the hot anions from pairing. So fast a quench leaves more disorder than a real glass has, and the composition may really crystallise or unmix. VASP then calculated the cells in r²SCAN+rVV10 at one k-point, without spin. A cell counts as relaxed if no force is over 0.15 eV/Å. A learned potential proposes how the ions follow a strain or a field, and directions in which it slides are pinned. That can leave one cell's modulus a fifth too high. The moduli are Voigt's averages, an upper bound. Neighbours are counted within 1.32 times the cation's usual distance to its three nearest anions, and their means are over the cations. The mean bond length averages each kind of bond's median. The formation energy is from the elements' crystals and molecules, whose runs had their own cutoff and k-meshes, with no correction. The electrons' responses are plain r²SCAN's. The spectrum is of independent electrons on a finer mesh, with the empty bands raised by HSE06's shift. Tauc's line is fitted where α is 30,000 to 200,000 per cm, and no gap is given where it ends well below the cells' lowest transitions. The index is at 633 nm, from ε∞ in a finite field, with that spectrum's dispersion.", "check_against_measurements": {"summary": "Against measurements on dense films and bulk glasses of oxides and oxynitrides, this method's mean error, and its root-mean-square error in a change, were: density 1% low and 5% (45 cases); Young's modulus 18% low and 21% (29 cases); index 1% high and 3% (34 cases); dielectric constant κ 3% low and 37% (76 cases); Tauc gap 13% low and 23% (31 cases, and 1 with no value). Over amorphous materials of all sorts, they were 1% high and 2% for 50 bond lengths, and 1% high and 13% for 53 coordination numbers. No formation energy or thermal conductivity was compared.", "properties": {"density": {"bar": "met", "least_change_taken_as_resolved": "12%"}, "Young's modulus": {"bar": "missed, with an error in a change of 21% (23% among films), against a bar of 11% and 64% for predicting no change", "least_change_taken_as_resolved": "26%"}, "refractive index": {"bar": "missed, with an error in a change of 4.1% among films, against a bar of 3.5% and 19% for predicting no change", "least_change_taken_as_resolved": "7%"}, "dielectric constant κ": {"bar": "missed, with an error in a change of 37% (45% among films), against a bar of 15% and 90% for predicting no change", "least_change_taken_as_resolved": "57%"}, "Tauc gap": {"bar": "missed, with an error in a change of 23%, against a bar of 9% and 39% for predicting no change", "least_change_taken_as_resolved": "26%"}, "mean bond length": {"bar": "missed, with an error in a change of 2.7% among films, against a bar of 2% and 22% for predicting no change", "least_change_taken_as_resolved": "4%"}, "mean coordination number": {"bar": "missed, with an error in a change of 13% (15% among films), against a bar of 10% and 69% for predicting no change", "least_change_taken_as_resolved": "17%"}}}, "atoms_in_the_cell": {"O": 70, "Ta": 16, "Ti": 15}, "density_g_per_cm3": 6.142, "youngs_modulus_gpa": 109.126, "mean_coordination": 5.677, "mean_bond_length_angstrom": 1.939, "formation_energy_ev_per_atom": -3.142, "bulk_modulus_gpa": 79.382, "shear_modulus_gpa": 42.933, "failures": [], "structure_from_the_learned_potential": {"cubic_cell_side_angstrom": 10.917, "positions_angstrom": {"O": [[9.908, 4.85, 1.437], [8.145, 4.388, 4.864], [9.144, 0.537, 3.658], [1.763, 7.64, 1.083], [3.249, 6.27, 2.988], [9.776, 8.622, 0.998], [4.115, 8.882, 3.515], [4.615, 7.339, 7.706], [1.611, 9.017, 4.345], [6.359, 2.849, 0.067], [8.192, 9.607, 10.046], [1.692, 3.466, 6.467], [4.752, 3.103, 6.368], [7.443, 1.26, 8.703], [8.205, 5.975, 3.011], [1.62, 0.096, 10.472], [1.463, 6.995, 8.073], [2.059, 2.198, 8.677], [3.191, 4.94, 8.182], [7.397, 3.21, 7.272], [5.843, 4.92, 8.83], [6.586, 10.348, 4.09], [10.736, 4.108, 4.012], [9.896, 2.07, 8.294], [10.378, 6.35, 10.35], [6.338, 5.454, 6.222], [8.734, 7.872, 8.189], [0.191, 3.198, 10.386], [0.012, 6.943, 3.0], [3.881, 0.211, 8.488], [7.597, 2.959, 2.689], [0.028, 10.381, 2.118], [5.56, 4.195, 4.043], [10.898, 4.844, 7.885], [4.08, 3.723, 2.014], [6.051, 9.58, 8.128], [9.959, 2.541, 2.174], [7.512, 8.431, 2.517], [7.771, 0.04, 1.777], [2.631, 3.253, 3.964], [2.976, 9.024, 9.229], [3.385, 9.598, 0.996], [9.58, 9.013, 4.277], [2.541, 9.269, 6.732], [8.6, 10.587, 6.769], [3.621, 1.412, 0.64], [0.027, 8.84, 9.679], [5.084, 7.461, 1.151], [5.428, 1.653, 2.69], [7.755, 7.066, 0.07], [6.366, 5.137, 1.448], [3.209, 0.403, 3.51], [0.823, 1.247, 4.46], [5.538, 10.636, 10.624], [1.097, 6.32, 5.513], [10.819, 8.644, 6.564], [8.378, 4.234, 9.507], [1.432, 2.032, 1.91], [5.975, 6.954, 3.882], [3.198, 0.805, 6.064], [9.234, 6.891, 5.522], [3.509, 5.45, 5.739], [9.863, 2.366, 5.868], [7.225, 1.787, 5.221], [4.723, 9.48, 5.803], [7.151, 8.154, 5.723], [1.452, 5.012, 1.261], [4.977, 2.438, 8.75], [0.644, 10.785, 7.999], [10.137, 0.487, 10.541]], "Ta": [[8.955, 9.595, 2.531], [8.877, 8.695, 6.556], [10.108, 4.648, 9.547], [8.506, 1.634, 6.967], [0.253, 7.786, 4.665], [3.331, 1.935, 2.466], [3.656, 10.775, 10.498], [9.052, 4.196, 3.095], [0.444, 1.267, 9.151], [3.514, 7.927, 1.965], [3.771, 4.769, 3.987], [7.145, 1.036, 3.291], [3.582, 1.917, 7.56], [1.741, 5.35, 7.059], [1.343, 8.849, 8.186], [7.507, 6.256, 4.887]], "Ti": [[10.787, 1.073, 2.966], [6.843, 10.589, 9.385], [3.077, 10.144, 4.998], [4.827, 5.561, 7.506], [6.832, 6.862, 1.6], [0.374, 6.493, 1.247], [5.794, 8.771, 4.45], [6.545, 3.265, 9.188], [9.013, 8.03, 10.101], [0.154, 10.053, 0.224], [6.375, 3.475, 5.679], [4.327, 9.117, 7.699], [0.449, 3.513, 1.276], [0.566, 2.887, 5.18], [5.931, 3.442, 1.679]]}}, "structure_relaxed_by_dft": {"cubic_cell_side_angstrom": 10.857, "positions_angstrom": {"O": [[9.75, 4.759, 1.212], [8.174, 4.343, 4.74], [9.08, 0.507, 3.701], [1.599, 7.812, 1.123], [3.129, 6.248, 2.984], [9.696, 8.516, 1.054], [4.065, 8.831, 3.486], [4.619, 7.356, 7.716], [1.609, 8.786, 4.348], [6.232, 2.787, 0.021], [8.176, 9.638, 9.985], [1.802, 3.321, 6.491], [4.706, 3.047, 6.161], [7.45, 1.332, 8.627], [8.149, 5.954, 2.921], [1.631, 0.063, 10.48], [1.543, 6.958, 8.026], [2.089, 2.156, 8.754], [3.274, 4.813, 8.156], [7.369, 3.233, 7.165], [5.872, 4.929, 8.776], [6.453, 10.353, 4.065], [10.784, 4.0, 3.675], [9.893, 2.043, 8.249], [10.224, 6.426, 10.296], [6.325, 5.409, 6.151], [8.617, 7.875, 8.11], [0.214, 3.063, 10.488], [10.766, 6.82, 3.018], [3.871, 0.232, 8.41], [7.532, 2.932, 2.575], [0.026, 10.284, 2.192], [5.58, 4.217, 3.94], [0.144, 4.711, 8.186], [4.013, 3.743, 1.992], [6.088, 9.615, 8.003], [9.849, 2.442, 2.054], [7.371, 8.395, 2.649], [7.768, 10.855, 1.782], [2.623, 3.262, 3.97], [2.977, 9.007, 9.197], [3.46, 9.556, 0.964], [9.533, 8.934, 4.324], [2.53, 9.235, 6.697], [8.611, 10.591, 6.687], [3.593, 1.443, 0.641], [10.856, 8.792, 9.638], [4.966, 7.359, 1.155], [5.369, 1.674, 2.694], [7.618, 7.138, 0.062], [6.369, 5.107, 1.341], [3.137, 0.366, 3.493], [0.813, 1.253, 4.49], [5.55, 10.648, 10.561], [0.993, 6.022, 5.537], [10.772, 8.527, 6.563], [8.334, 4.118, 9.51], [1.421, 1.986, 1.964], [5.866, 6.848, 3.839], [3.167, 0.774, 6.014], [9.188, 6.806, 5.498], [3.532, 5.479, 5.74], [9.881, 2.537, 5.817], [7.254, 1.804, 5.137], [4.704, 9.384, 5.734], [7.127, 8.111, 5.609], [1.336, 5.116, 1.16], [4.962, 2.447, 8.546], [0.655, 10.731, 8.003], [10.109, 0.422, 10.571]], "Ta": [[8.907, 9.499, 2.575], [8.822, 8.703, 6.466], [10.022, 4.58, 9.804], [8.537, 1.707, 6.902], [0.235, 7.568, 4.723], [3.339, 1.915, 2.477], [3.663, 10.762, 10.396], [8.976, 4.145, 2.95], [0.452, 1.266, 9.211], [3.408, 7.917, 1.952], [3.769, 4.798, 3.995], [7.107, 1.038, 3.267], [3.475, 1.975, 7.429], [1.722, 5.255, 7.193], [1.342, 8.843, 8.161], [7.476, 6.2, 4.799]], "Ti": [[10.698, 1.06, 2.98], [6.835, 10.605, 9.306], [3.046, 10.012, 4.956], [4.852, 5.601, 7.474], [6.727, 6.849, 1.589], [0.256, 6.595, 1.223], [5.781, 8.69, 4.34], [6.502, 3.228, 9.098], [8.913, 8.016, 9.981], [0.207, 9.923, 0.3], [6.333, 3.454, 5.577], [4.347, 9.154, 7.635], [0.516, 3.503, 1.42], [0.67, 2.927, 5.099], [5.846, 3.45, 1.617]]}}, "run_times": ["melt and quench on the learned potential PET-MAD-S 1.6 (with VASP's single points, to correct its pressure), 6 runs (101 to 104 atoms): 4,093 to 9,217 s each on 4 vCPUs (AMD EPYC, Intel Xeon).", "r²SCAN+rVV10 relaxation in VASP, 6 runs (101 to 104 atoms): 689 to 3,363 s each on 16 vCPUs (AMD EPYC, Intel Xeon).", "r²SCAN response to a field in VASP, 4 runs (101 to 104 atoms): 1,064 to 3,277 s each on 16 vCPUs (AMD EPYC).", "r²SCAN+rVV10 force constants in VASP, 4 runs (101 to 104 atoms): 626 to 961 s each on 16 vCPUs (AMD EPYC, Intel Xeon).", "r²SCAN+rVV10 elastic constants in VASP, 6 runs (101 to 104 atoms): 950 to 1,346 s each on 16 vCPUs (AMD EPYC, Intel Xeon).", "HSE06 levels in VASP, 4 runs (101 to 104 atoms): 189 to 251 s each on 16 vCPUs (AMD EPYC, Intel Xeon).", "r²SCAN optical spectrum in VASP, 4 runs (101 to 104 atoms): 544 to 967 s each on 16 vCPUs (AMD EPYC, Intel Xeon)."]}